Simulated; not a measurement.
{"formula": "FeZn8", "space_group": "I4/mmm", "property": "altermagnetism and spin splitting", "method": {"name": "r²SCAN", "program": "dft", "known_error": "Its classing of a given order agreed with a second analysis for all 137 antiferromagnets in our tests, so it is as sure as the calculated order and structure."}, "notes": ["The remaining notes are on the crystal's structure and ground state.", "r²SCAN puts the magnetic metals Cr, Fe and Co too low in energy beside many of their compounds, so one that has been made can seem unstable, most of all where that element is among its competing phases.", "r²SCAN can give a metal moments that are too large, or that the real one lacks, and can choose the wrong order."], "caution": "The crystal's structure or ground state is in some doubt; see the notes after the results.", "values": {"is_altermagnet": false, "largest_spin_moment_within_a_sphere_μB": 2.59}, "structure": {"cell": {"a": 8.053, "c": 3.785}, "sites": [["Fe", "2a", 0, 0, 0], ["Zn", "8h", 0.3351, 0.3351, 0], ["Zn", "8i", 0.3321, 0, 0]], "relaxed_in": "r²SCAN", "starting_structure": "a calculated one from the Alexandria database"}, "ground_state": {"method": "r²SCAN", "program": "dft", "energy_above_hull_meV_per_atom": 39, "magnetic_order": "antiferromagnetic"}, "notes_on_the_results": {"notes": ["In the calculated order, spins are parallel out to 3.78 Å, and opposed in half of the Fe–Fe pairs at 6.00 Å and in none at 7.57 Å. The real crystal's pattern can be another.", "It isn't an altermagnet, since a translation takes one spin's atoms to the other's, which makes the two spins' bands the same at every k-point. None of the orders that were searched is one.", "The remaining notes are on the crystal's structure and ground state.", "The crystal's relaxation began in space group C2/m with 9 atoms in the primitive cell, and ended within 0.03 Å of the higher symmetry of space group I4/mmm.", "In its magnetic order, a distortion strains the crystal by up to 0.3%, which is averaged out in the structure that is given."]}}